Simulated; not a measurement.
{"material": "amorphous Si₀.₉Ga₀.₁O₁.₆₇N₀.₁₉ on monolayer MoTe₂", "family": "amorphous insulators on monolayer channels", "design": {"channel": "MoTe2", "host": "Si", "guest": "Ga", "share": 0.1, "nitrogen": 0.1}, "what": "one periodic stack of amorphous Si₀.₉Ga₀.₁O₁.₆₇N₀.₁₉ and monolayer MoTe₂, with two interfaces", "formula": "Ga6Mo12H8N12O97Si51Te24", "method": "A stack is periodic, with one perfect trigonal prismatic sheet of 12 formula units between the two faces of a film of the insulator. The film was melted and quenched alone by the learned potential PET-MAD, with every mass set to 25 u, and four hydrogens on each face, which extra anions balance (two H₂O in an oxide). Restraints kept it within 21 Å, the anions apart, and each hydrogen on an anion near its face. That potential, with D3's dispersion, laid the sheet on the film and set the stack's height. Then r²SCAN+rVV10 relaxed its atoms for up to about eight steps at Γ, and r²SCAN at one other k-point lined up the sheet and the film's middle by the potentials at their atoms. The insulator's edges are medians over 6 cells of the glass alone, which PET-MAD quenched and r²SCAN relaxed. They are from PBE0 with 1/ε∞ of exact exchange, in one snapshot of PET-MAD's zero-point and 300 K vibrations. The sheet is cut from the 2H crystal, as r²SCAN+rVV10 relaxes that. Its edges are the free sheet's in HSE06, each moved as spin–orbit coupling moves r²SCAN's. The code is our DFT code, but for the crystal, the spin–orbit shifts and the glass's ε∞, which are VASP's.", "check_against_measurements": {"summary": "This method failed its check, against 20 barriers for holes by photoemission on MoS₂ and WS₂ of one or more layers. A change of insulator was 1.31 eV off (root mean square), where 0.5 was allowed and predicting no change gives 1.28. The values were 1.0 eV off, and the worst, one each of TiO₂ and ZnO, 2.5 eV. Three changes of channel on silica were 0.95 eV off, against 0.57. Six conduction edges by internal photoemission were from 0.4 eV too low to 1.4 eV too high. These figures are from before hydrogen was tethered to the anions in the melt. The channel's gap, which the barrier for electrons subtracts, is unchecked, as are the density, the permittivity and the bonds.", "properties": {}}, "caveats": ["The barriers rest on the dipoles of the film's faces, which the potential and the assumed amount of hydrogen set, and the standard errors leave that out. The potential feels no long-range field, and nothing keeps a film unpolarised. So a stack's barriers are for the film's middle, between faces whose own can differ by 2 eV. An insulator that is grown on a sheet may meet it quite differently, and its screening of the sheet's gap isn't included.", "A stack has a gap if r²SCAN gives it over 0.3 eV at its one k-point. The others are averaged in, and the mean is unsound if they are the majority.", "By our own rule, a cell is partly crystallised if its cations' strongest Bragg peak is over half a perfect crystal's. Glassy ones have 0.15 to 0.4 of it, and some lie between.", "The hybrid's gaps of these glasses can miss those of real films by about 2 eV either way. Silica's is 9.9 eV against a measured 8.9 (Afanas'ev and Stesmans, 2000).", "The quick quench leaves defects in some films, such as molecules of water, or silicon with under four anions."], "against_photoemission": "This very pair wasn't compared. In the check's SiO₂ on multilayer MoTe₂, the insulator's conduction edge over the channel's valence edge is 0.28 eV below one group's measured value. Nitrogen moves the valence edge, and this design may miss by another amount.", "this_stack": {"electron_barrier_ev": 1.88, "hole_barrier_ev": 4.916, "r2scan_gap_at_one_k_point_ev": 1.524}, "mean_of_all_stacks": {"electron_barrier_ev": 2.144, "hole_barrier_ev": 4.65, "percent_with_a_gap": 75.0}, "partly_crystallised": false, "strongest_bragg_peak_of_the_cations": 0.148, "closest_pair_across_without_hydrogen": {"atoms": "Te–O", "angstrom": 3.18}, "hydrogens_on_no_anion": 0, "oxygens_with_two_or_more_hydrogens": 0, "silicons_with_under_four_anions": 2, "quench_ps": 13.8, "structure_from_learned_potential": {"lattice_angstrom": [[12.271, 0.0, 0.0], [-6.135, 10.627, 0.0], [0.0, 0.0, 28.699]], "sites_fractional": [["Mo", 0.1529, 0.6444, 0.0602], ["Te", 0.8196, 0.3102, 0.9968], ["Te", 0.8176, 0.3114, 0.1205], ["Mo", 0.319, 0.9763, 0.0594], ["Te", 0.9877, 0.646, 0.9971], ["Te", 0.9847, 0.6433, 0.1221], ["Mo", 0.1531, 0.1446, 0.0604], ["Te", 0.8186, 0.8109, 0.9981], ["Te", 0.8206, 0.8107, 0.1234], ["Mo", 0.3192, 0.4774, 0.0611], ["Te", 0.9855, 0.1431, 0.9979], ["Te", 0.9873, 0.1466, 0.1233], ["Mo", 0.4843, 0.8089, 0.0619], ["Te", 0.1537, 0.4779, 0.9975], ["Te", 0.1515, 0.4777, 0.1232], ["Mo", 0.4866, 0.3106, 0.0596], ["Te", 0.1525, 0.978, 0.9974], ["Te", 0.1537, 0.9776, 0.1226], ["Mo", 0.6524, 0.6442, 0.061], ["Te", 0.3192, 0.3114, 0.9979], ["Te", 0.321, 0.3105, 0.123], ["Mo", 0.8206, 0.9777, 0.0614], ["Te", 0.485, 0.643, 0.999], ["Te", 0.4858, 0.643, 0.1242], ["Mo", 0.6514, 0.1428, 0.0592], ["Te", 0.3206, 0.8095, 0.9977], ["Te", 0.3178, 0.8109, 0.1237], ["Mo", 0.819, 0.4786, 0.0586], ["Te", 0.4854, 0.1434, 0.9965], ["Te", 0.4853, 0.142, 0.1212], ["Mo", 0.9865, 0.8114, 0.0601], ["Te", 0.6517, 0.4788, 0.997], ["Te", 0.6535, 0.4761, 0.1225], ["Mo", 0.9866, 0.3112, 0.0598], ["Te", 0.6512, 0.9721, 0.9994], ["Te", 0.6525, 0.9786, 0.1234], ["O", 0.7423, 0.075, 0.8073], ["O", 0.5476, 0.8032, 0.6696], ["O", 0.5616, 0.6225, 0.8301], ["O", 0.32, 0.5343, 0.6682], ["N", 0.0861, 0.5106, 0.8248], ["Si", 0.7685, 0.451, 0.3129], ["O", 0.3504, 0.998, 0.252], ["O", 0.4257, 0.8703, 0.7311], ["Si", 0.5912, 0.1706, 0.4405], ["O", 0.6895, 0.4341, 0.2653], ["O", 0.4478, 0.9597, 0.5745], ["O", 0.7544, 0.2252, 0.697], ["Si", 0.9296, 0.8854, 0.354], ["O", 0.2577, 0.7529, 0.2533], ["Si", 0.4874, 0.5124, 0.7926], ["O", 0.3509, 0.4191, 0.818], ["O", 0.2241, 0.3598, 0.7397], ["Si", 0.734, 0.3813, 0.5904], ["O", 0.5684, 0.4459, 0.7799], ["O", 0.6047, 0.8815, 0.4286], ["O", 0.3756, 0.1115, 0.8521], ["O", 0.1037, 0.1795, 0.4147], ["Si", 0.2865, 0.2979, 0.5168], ["Si", 0.2532, 0.2815, 0.4194], ["Si", 0.6692, 0.4566, 0.7402], ["O", 0.1123, 0.5094, 0.4234], ["N", 0.3921, 0.9002, 0.3325], ["Ga", 0.5374, 0.9866, 0.5234], ["O", 0.3368, 0.2801, 0.3755], ["O", 0.2301, 0.1851, 0.7983], ["O", 0.0866, 0.2842, 0.8164], ["O", 0.2124, 0.4851, 0.3486], ["O", 0.4493, 0.5573, 0.7449], ["O", 0.8672, 0.8171, 0.6927], ["Si", 0.9866, 0.1332, 0.3789], ["Si", 0.4949, 0.1204, 0.8208], ["O", 0.8211, 0.9645, 0.7498], ["Si", 0.4508, 0.1402, 0.2677], ["O", 0.1441, 0.2772, 0.5167], ["Si", 0.1181, 0.9159, 0.7415], ["Si", 0.8368, 0.3467, 0.7285], ["O", 0.1746, 0.2224, 0.6343], ["O", 0.2718, 0.4208, 0.426], ["O", 0.4226, 0.468, 0.3128], ["O", 0.4424, 0.1617, 0.7744], ["Ga", 0.2262, 0.5447, 0.6137], ["O", 0.654, 0.4504, 0.601], ["O", 0.0302, 0.5549, 0.2331], ["Si", 0.2629, 0.7061, 0.5053], ["Si", 0.0514, 0.2719, 0.5575], ["O", 0.492, 0.8825, 0.2464], ["Si", 0.7177, 0.6497, 0.3467], ["Si", 0.9929, 0.3606, 0.8146], ["O", 0.0288, 0.8378, 0.3507], ["Si", 0.3101, 0.5077, 0.7226], ["O", 0.201, 0.283, 0.3061], ["O", 0.9042, 0.4832, 0.4677], ["Si", 0.4213, 0.8527, 0.7859], ["N", 0.4201, 0.2575, 0.2882], ["O", 0.0738, 0.6722, 0.3128], ["Si", 0.3442, 0.3166, 0.32], ["O", 0.554, 0.0281, 0.6664], ["Si", 0.8977, 0.7068, 0.7079], ["Si", 0.5803, 0.7598, 0.8397], ["Ga", 0.627, 0.6113, 0.4801], ["N", 0.7092, 0.0313, 0.5323], ["Si", 0.4815, 0.7576, 0.4492], ["O", 0.6735, 0.3551, 0.3505], ["O", 0.8507, 0.0513, 0.4042], ["O", 0.2743, 0.7589, 0.8036], ["O", 0.5541, 0.1339, 0.3011], ["O", 0.4218, 0.3697, 0.632], ["O", 0.2488, 0.74, 0.5577], ["O", 0.9105, 0.2487, 0.5374], ["O", 0.5, 0.7852, 0.801], ["O", 0.9404, 0.464, 0.6992], ["N", 0.8288, 0.6021, 0.3341], ["Si", 0.1248, 0.356, 0.3197], ["Si", 0.5706, 0.4602, 0.6427], ["Si", 0.7568, 0.4434, 0.485], ["Si", 0.9752, 0.5457, 0.6507], ["O", 0.6475, 0.0249, 0.3541], ["O", 0.3898, 0.4453, 0.5233], ["O", 0.0481, 0.9988, 0.7395], ["O", 0.9427, 0.6575, 0.6637], ["N", 0.7215, 0.1497, 0.4345], ["Si", 0.7037, 0.0203, 0.404], ["O", 0.5097, 0.11, 0.3932], ["Si", 0.5425, 0.359, 0.2499], ["Si", 0.037, 0.0946, 0.6289], ["N", 0.3909, 0.6227, 0.5839], ["O", 0.8802, 0.4204, 0.3024], ["Si", 0.6798, 0.1522, 0.6505], ["O", 0.2127, 0.893, 0.6038], ["N", 0.6419, 0.3277, 0.4494], ["Si", 0.1081, 0.6928, 0.2578], ["O", 0.9438, 0.0583, 0.8306], ["O", 0.3186, 0.1223, 0.6381], ["O", 0.4745, 0.9808, 0.8151], ["O", 0.8855, 0.2849, 0.8541], ["O", 0.5974, 0.6008, 0.6478], ["O", 0.4597, 0.6413, 0.2454], ["O", 0.2091, 0.9663, 0.7864], ["O", 0.0713, 0.3889, 0.2741], ["O", 0.7394, 0.3794, 0.7555], ["O", 0.6463, 0.6425, 0.2973], ["O", 0.0656, 0.7851, 0.2327], ["Si", 0.3081, 0.2374, 0.6161], ["O", 0.9424, 0.0603, 0.673], ["N", 0.5209, 0.6735, 0.4882], ["Ga", 0.6313, 0.4142, 0.4], ["O", 0.6587, 0.2427, 0.615], ["O", 0.5154, 0.4679, 0.2312], ["O", 0.1173, 0.5925, 0.637], ["O", 0.0703, 0.982, 0.6264], ["Si", 0.226, 0.3127, 0.792], ["Si", 0.9619, 0.4176, 0.2586], ["O", 0.6011, 0.4076, 0.6905], ["O", 0.1432, 0.6886, 0.4765], ["O", 0.8687, 0.3052, 0.2237], ["O", 0.1134, 0.3907, 0.59], ["Si", 0.4735, 0.8784, 0.6774], ["Si", 0.9165, 0.9573, 0.7126], ["Si", 0.5174, 0.0351, 0.3462], ["O", 0.7289, 0.86, 0.8329], ["O", 0.2462, 0.583, 0.7466], ["O", 0.9177, 0.3155, 0.7659], ["Si", 0.7431, 0.1658, 0.8485], ["O", 0.3022, 0.2222, 0.5596], ["Si", 0.3059, 0.1092, 0.8022], ["O", 0.5273, 0.2345, 0.2221], ["Ga", 0.7915, 0.1655, 0.4908], ["Si", 0.2437, 0.5256, 0.4032], ["Si", 0.8044, 0.9866, 0.8032], ["O", 0.0099, 0.6485, 0.4006], ["O", 0.7067, 0.0802, 0.8953], ["O", 0.1945, 0.9343, 0.6939], ["O", 0.4091, 0.8145, 0.485], ["O", 0.7437, 0.3687, 0.5345], ["O", 0.618, 0.5498, 0.3857], ["Ga", 0.4895, 0.6568, 0.6372], ["Si", 0.8217, 0.1039, 0.5734], ["O", 0.0036, 0.2539, 0.3505], ["O", 0.3698, 0.6638, 0.4128], ["N", 0.9686, 0.1207, 0.582], ["Si", 0.9843, 0.6864, 0.35], ["O", 0.5394, 0.7704, 0.8922], ["Si", 0.3733, 0.8818, 0.2759], ["Si", 0.3175, 0.8531, 0.5953], ["N", 0.7849, 0.7974, 0.3661], ["O", 0.5171, 0.0928, 0.4864], ["Si", 0.0372, 0.5788, 0.4426], ["O", 0.7763, 0.6025, 0.7354], ["O", 0.3052, 0.2501, 0.4665], ["O", 0.6384, 0.2077, 0.8381], ["N", 0.7416, 0.5709, 0.4844], ["O", 0.7705, 0.1128, 0.6233], ["O", 0.8753, 0.4583, 0.6111], ["O", 0.9978, 0.0327, 0.3445], ["Si", 0.3966, 0.5811, 0.5285], ["O", 0.0131, 0.7687, 0.7463], ["Si", 0.193, 0.6129, 0.7923], ["O", 0.3475, 0.8122, 0.6453], ["O", 0.2726, 0.5784, 0.504], ["Si", 0.5117, 0.5626, 0.272], ["Si", 0.1982, 0.9809, 0.6408], ["H", 0.4754, 0.7263, 0.2512], ["H", 0.5723, 0.9384, 0.2603], ["H", 0.7809, 0.2792, 0.2269], ["H", 0.132, 0.872, 0.2329], ["H", 0.5756, 0.8553, 0.9041], ["H", 0.9393, 0.0284, 0.8621], ["H", 0.7134, 0.1224, 0.9245], ["H", 0.028, 0.1868, 0.8242]]}, "structure_after_r2scan": {"lattice_angstrom": [[12.271, 0.0, 0.0], [-6.135, 10.627, 0.0], [0.0, 0.0, 28.699]], "sites_fractional": [["Mo", 0.1044, 0.5832, 0.0601], ["Te", 0.7732, 0.2507, 0.9985], ["Te", 0.7707, 0.2493, 0.1211], ["Mo", 0.2739, 0.917, 0.0596], ["Te", 0.9403, 0.5848, 0.9966], ["Te", 0.9383, 0.5834, 0.123], ["Mo", 0.1058, 0.0843, 0.06], ["Te", 0.7726, 0.7503, 0.9972], ["Te", 0.7727, 0.7499, 0.1229], ["Mo", 0.2738, 0.4174, 0.0605], ["Te", 0.9403, 0.0836, 0.9969], ["Te", 0.9401, 0.0838, 0.1234], ["Mo", 0.437, 0.7466, 0.0605], ["Te", 0.1067, 0.4169, 0.9977], ["Te", 0.1057, 0.4168, 0.1231], ["Mo", 0.4397, 0.2482, 0.0598], ["Te", 0.106, 0.9172, 0.9975], ["Te", 0.1066, 0.9169, 0.1221], ["Mo", 0.6046, 0.5845, 0.0598], ["Te", 0.2731, 0.2505, 0.9976], ["Te", 0.274, 0.2498, 0.1229], ["Mo", 0.7752, 0.9177, 0.0601], ["Te", 0.4377, 0.5821, 0.9971], ["Te", 0.4391, 0.5829, 0.1238], ["Mo", 0.6028, 0.0821, 0.0596], ["Te", 0.2721, 0.7487, 0.9974], ["Te", 0.2716, 0.7496, 0.123], ["Mo", 0.774, 0.4197, 0.0593], ["Te", 0.4387, 0.0828, 0.9963], ["Te", 0.4384, 0.0817, 0.1229], ["Mo", 0.9387, 0.749, 0.0598], ["Te", 0.6053, 0.4176, 0.9972], ["Te", 0.6068, 0.4179, 0.1217], ["Mo", 0.9405, 0.249, 0.0601], ["Te", 0.6046, 0.9142, 0.999], ["Te", 0.6058, 0.9162, 0.1224], ["O", 0.7622, 0.0871, 0.8075], ["O", 0.5623, 0.8204, 0.668], ["O", 0.5826, 0.636, 0.8274], ["O", 0.3366, 0.5498, 0.6669], ["N", 0.107, 0.5191, 0.8239], ["Si", 0.7562, 0.4668, 0.3169], ["O", 0.352, 0.0144, 0.2518], ["O", 0.4422, 0.8832, 0.7317], ["Si", 0.6032, 0.1773, 0.44], ["O", 0.6866, 0.452, 0.2674], ["O", 0.4718, 0.9669, 0.5748], ["O", 0.7778, 0.2388, 0.6951], ["Si", 0.9366, 0.9039, 0.355], ["O", 0.245, 0.7682, 0.2553], ["Si", 0.5055, 0.5238, 0.7916], ["O", 0.3671, 0.4332, 0.8163], ["O", 0.2414, 0.372, 0.7376], ["Si", 0.7494, 0.3991, 0.5933], ["O", 0.5873, 0.4563, 0.7815], ["O", 0.6077, 0.8889, 0.4241], ["O", 0.3952, 0.1255, 0.8504], ["O", 0.101, 0.1902, 0.4194], ["Si", 0.298, 0.3119, 0.5157], ["Si", 0.2523, 0.2897, 0.4192], ["Si", 0.6853, 0.4668, 0.7408], ["O", 0.1177, 0.5204, 0.4236], ["N", 0.3959, 0.9151, 0.3311], ["Ga", 0.5549, 0.9924, 0.5219], ["O", 0.3191, 0.2766, 0.3729], ["O", 0.2538, 0.1995, 0.795], ["O", 0.1043, 0.2922, 0.8142], ["O", 0.2132, 0.4983, 0.3468], ["O", 0.4691, 0.5655, 0.7426], ["O", 0.8846, 0.8287, 0.6931], ["Si", 0.9934, 0.1465, 0.3796], ["Si", 0.5166, 0.1342, 0.8208], ["O", 0.8401, 0.9735, 0.7515], ["Si", 0.4529, 0.156, 0.2673], ["O", 0.1561, 0.292, 0.5161], ["Si", 0.1377, 0.9293, 0.7397], ["Si", 0.8558, 0.3583, 0.7282], ["O", 0.1895, 0.2397, 0.6345], ["O", 0.2758, 0.4316, 0.4241], ["O", 0.4248, 0.4769, 0.3171], ["O", 0.4674, 0.175, 0.7732], ["Ga", 0.2435, 0.5593, 0.6115], ["O", 0.6783, 0.4753, 0.6062], ["O", 0.0155, 0.569, 0.2389], ["Si", 0.275, 0.717, 0.5054], ["Si", 0.0626, 0.2864, 0.5565], ["O", 0.479, 0.8862, 0.2431], ["Si", 0.7162, 0.6741, 0.3494], ["Si", 0.0118, 0.3694, 0.8141], ["O", 0.0291, 0.8487, 0.3577], ["Si", 0.3297, 0.5201, 0.7212], ["O", 0.2005, 0.3014, 0.301], ["O", 0.9191, 0.4939, 0.4737], ["Si", 0.442, 0.8657, 0.7865], ["N", 0.4152, 0.2685, 0.2861], ["O", 0.0682, 0.681, 0.3184], ["Si", 0.3388, 0.3249, 0.3186], ["O", 0.5683, 0.0447, 0.6678], ["Si", 0.9155, 0.7184, 0.7079], ["Si", 0.5983, 0.7706, 0.8402], ["Ga", 0.6349, 0.6285, 0.4598], ["N", 0.7264, 0.0336, 0.5296], ["Si", 0.4856, 0.7673, 0.4459], ["O", 0.6486, 0.383, 0.3537], ["O", 0.8558, 0.0576, 0.4024], ["O", 0.2964, 0.7702, 0.8049], ["O", 0.5569, 0.1523, 0.3016], ["O", 0.4383, 0.3876, 0.6306], ["O", 0.2644, 0.7523, 0.5583], ["O", 0.9199, 0.2559, 0.5349], ["O", 0.524, 0.8012, 0.8003], ["O", 0.9602, 0.4794, 0.7005], ["N", 0.8231, 0.6185, 0.3398], ["Si", 0.1223, 0.3695, 0.3181], ["Si", 0.5849, 0.4778, 0.6451], ["Si", 0.7681, 0.4485, 0.4851], ["Si", 0.9935, 0.5582, 0.6514], ["O", 0.6531, 0.036, 0.3502], ["O", 0.403, 0.4581, 0.5217], ["O", 0.068, 0.0126, 0.7383], ["O", 0.9601, 0.6698, 0.6634], ["N", 0.7308, 0.1535, 0.4321], ["Si", 0.7086, 0.0268, 0.3995], ["O", 0.5187, 0.1167, 0.3938], ["Si", 0.5407, 0.3747, 0.25], ["Si", 0.0527, 0.1105, 0.6288], ["N", 0.4089, 0.637, 0.5819], ["O", 0.8661, 0.4314, 0.3088], ["Si", 0.6941, 0.1661, 0.65], ["O", 0.2381, 0.9175, 0.6006], ["N", 0.6612, 0.3317, 0.4498], ["Si", 0.0966, 0.7064, 0.2629], ["O", 0.9645, 0.0713, 0.8312], ["O", 0.335, 0.1417, 0.6384], ["O", 0.495, 0.994, 0.8154], ["O", 0.9063, 0.2944, 0.854], ["O", 0.6112, 0.618, 0.6503], ["O", 0.444, 0.6478, 0.2527], ["O", 0.2336, 0.9812, 0.7831], ["O", 0.0536, 0.3976, 0.2764], ["O", 0.7546, 0.3877, 0.7541], ["O", 0.6418, 0.6578, 0.3007], ["O", 0.0458, 0.7972, 0.2427], ["Si", 0.3229, 0.2552, 0.6155], ["O", 0.9576, 0.0714, 0.6731], ["N", 0.5302, 0.6843, 0.483], ["Ga", 0.6601, 0.452, 0.4098], ["O", 0.6712, 0.2594, 0.6168], ["O", 0.513, 0.4849, 0.2335], ["O", 0.1352, 0.6057, 0.637], ["O", 0.0887, 0.9997, 0.6245], ["Si", 0.2441, 0.3246, 0.79], ["Si", 0.9451, 0.4305, 0.2631], ["O", 0.6084, 0.4194, 0.6926], ["O", 0.1542, 0.7001, 0.4777], ["O", 0.8512, 0.3241, 0.2268], ["O", 0.1241, 0.4061, 0.5886], ["Si", 0.4879, 0.8942, 0.6777], ["Si", 0.934, 0.9692, 0.7129], ["Si", 0.5223, 0.0481, 0.3446], ["O", 0.7472, 0.8731, 0.8356], ["O", 0.2721, 0.5985, 0.7473], ["O", 0.9351, 0.3259, 0.7655], ["Si", 0.763, 0.1759, 0.8499], ["O", 0.3136, 0.2371, 0.5591], ["Si", 0.3295, 0.1238, 0.7998], ["O", 0.5318, 0.2524, 0.2223], ["Ga", 0.8072, 0.161, 0.4857], ["Si", 0.2468, 0.5358, 0.4012], ["Si", 0.8226, 0.9974, 0.8048], ["O", 0.0038, 0.6542, 0.4056], ["O", 0.7265, 0.0883, 0.8957], ["O", 0.2094, 0.9453, 0.691], ["O", 0.4184, 0.8244, 0.4839], ["O", 0.7514, 0.3928, 0.5377], ["O", 0.6185, 0.587, 0.393], ["Ga", 0.5046, 0.6732, 0.6361], ["Si", 0.8347, 0.1147, 0.5713], ["O", 0.0101, 0.2677, 0.3524], ["O", 0.3721, 0.6746, 0.4104], ["N", 0.9829, 0.1372, 0.5825], ["Si", 0.9797, 0.6965, 0.3554], ["O", 0.5446, 0.765, 0.8915], ["Si", 0.3685, 0.8948, 0.2749], ["Si", 0.3369, 0.8682, 0.5948], ["N", 0.7896, 0.8245, 0.3652], ["O", 0.5316, 0.098, 0.4864], ["Si", 0.0452, 0.5894, 0.445], ["O", 0.7948, 0.6121, 0.7352], ["O", 0.313, 0.2629, 0.4651], ["O", 0.6595, 0.2197, 0.8389], ["N", 0.7356, 0.5631, 0.467], ["O", 0.7773, 0.1227, 0.6199], ["O", 0.8921, 0.4674, 0.6127], ["O", 0.0137, 0.0514, 0.3452], ["Si", 0.4136, 0.5954, 0.5258], ["O", 0.0323, 0.7822, 0.7456], ["Si", 0.2159, 0.6244, 0.7931], ["O", 0.3603, 0.8287, 0.6461], ["O", 0.2846, 0.5896, 0.5041], ["Si", 0.5064, 0.5745, 0.2756], ["Si", 0.2168, 0.9987, 0.6388], ["H", 0.4654, 0.7359, 0.2537], ["H", 0.5634, 0.9459, 0.2528], ["H", 0.7644, 0.3035, 0.2269], ["H", 0.1113, 0.8816, 0.2355], ["H", 0.575, 0.8406, 0.9102], ["H", 0.9647, 0.0457, 0.8631], ["H", 0.7354, 0.1289, 0.9258], ["H", 0.0444, 0.1917, 0.8235]]}, "definitions": "The barrier for holes is the channel's valence edge less the insulator's, and that for electrons is the insulator's conduction edge less the channel's. By our own rule, the glass's valence edge passes over one filled level for every 20 anions, which in oxides usually puts it 0.2 to 0.7 eV under the highest, and with nitrogen can put it further. Its conduction edge passes over up to as many empty levels that are spread over fewer than ten atoms.", "run_times": ["r²SCAN and HSE06 on the channel in our DFT code, 2 runs (3 to 12 atoms): 17 to 235 s each on 16 vCPUs (AMD EPYC, Intel Xeon).", "melt, quench and vibrations of the glass with PET-MAD, 6 runs (117 atoms): 2,548 to 3,934 s each on 4 vCPUs (AMD EPYC).", "r²SCAN relaxation of the glass in our DFT code, 6 runs (117 atoms): 154 to 211 s each on 16 vCPUs (AMD EPYC).", "levels of the glass in our DFT code, once with HSE06 and twice with dielectric-dependent PBE0, 6 runs (117 atoms): 202 to 371 s each on 16 vCPUs (AMD EPYC).", "melt and quench of the film with PET-MAD, 16 runs (174 atoms): 1,606 to 3,369 s each on 4 vCPUs (AMD EPYC, Intel Xeon).", "relaxation of the sheet on the film with PET-MAD and D3, 16 runs (210 atoms): 471 to 1,171 s each on 4 vCPUs (AMD EPYC, Intel Xeon).", "r²SCAN+rVV10 relaxation of the stack in our DFT code, 16 runs (210 atoms): 83 to 332 s each on 16 vCPUs (AMD EPYC)."]}